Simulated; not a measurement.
{"formula": "MnAg3Au4", "space_group": "I4/mmm", "property": "Mössbauer parameters", "of": {"nucleus": "197Au"}, "method": {"name": "r²SCAN", "program": "dft", "known_error": "Those of linear gold(I) were 11 to 38% too small, and those of square-planar gold(III) up to 1.9 mm/s off, most of all where the measured one is near zero. These runs use the DFT code's usual PAW data, as the ground state did."}, "notes": ["The hyperfine field rests on the calculated magnetic order, leaves out its orbital and dipolar parts, which can be as large, and isn't given as a value. It has hardly been tested at this nucleus, and may be several times off.", "Spin–orbit coupling is left out, which can move the gradients at and beside Au. In our tests it moved some heavy elements' by next to nothing, and Bi's in Bi₂Se₃ by over half.", "The gradients are those of the magnetic state, whose order, uneven filling of the orbitals or slight distortion can give a site a gradient or an asymmetry that the structure's symmetry forbids.", "Where the asymmetry is near 1, the signs and Vzz's axis say little.", "The remaining notes are on the crystal's structure and ground state.", "r²SCAN can give a metal moments that are too large, or that the real one lacks, and can choose the wrong order."], "values": {"sites": {"Au": {"isomer_shift_mm_per_s": null, "quadrupole_splitting_mm_per_s": 0.49, "Vzz_1e21_V_per_m2": 4.15, "asymmetry": 0.82, "Vzz_axis": "along c", "contact_hyperfine_field_T": null}}}, "structure": {"cell": {"a": 4.117, "c": 16.193}, "sites": [["Mn", "2a", 0, 0, 0], ["Ag", "2b", 0, 0, 0.5], ["Ag", "4e", 0, 0, 0.2511], ["Au", "8g", 0, 0.5, 0.1215]], "relaxed_in": "r²SCAN", "starting_structure": "a calculated one from the Alexandria database"}, "ground_state": {"method": "r²SCAN", "program": "dft", "energy_above_hull_meV_per_atom": 23, "magnetic_order": "ferromagnetic"}, "notes_on_the_results": {"notes": ["The parameters are for atoms at rest. Velocities are for the γ ray of 77.3 keV. The splitting has the sign of eQVzz, for the ground level's tabulated quadrupole moment Q of +547 mb (Stone, IAEA, INDC(NDS)-0833, 2021).", "At Au the isomer shift comes out as +1.35 mm/s.", "At Au the calculation gives a contact hyperfine field of −65.4 T, counted as positive along the crystal's net spin moment.", "By Löwdin's projections in the DFT code, Au's d orbitals hold 9.77 electrons, and dxy + dx²−y² − (dxz + dyz)/2 − dz² is −0.01, with z along the axis of Vzz. These counts move charge from anions to cations, so they compare only between sites with like neighbours, and to about 0.03 electron. A positive imbalance makes Vzz more positive, but uneven p orbitals, which aren't counted, often outweigh it.", "The isomer shift is against a source in Pt, from the density at the nucleus by a straight line that is fitted to the measured shifts of 12 sites. It misses those by nearly a fifth of their range, so the shift isn't given as a value."]}, "run_times": {"this_property": ["r²SCAN single point with electric field gradients, 3 runs (8 atoms, 3,087 k-points, spin-polarised): 40 to 80 s each on 16 vCPUs (Intel Xeon), summing to 3.2 min.", "r²SCAN search for the lowest filling of the orbitals with electric field gradients (8 atoms, 3,087 k-points, spin-polarised): 46 s on 16 vCPUs (Intel Xeon).", "r²SCAN single point with electric field gradients on a coarser k-mesh as a check, 3 runs (8 atoms, 1,600 k-points, spin-polarised): 1.7 to 3.0 min each on 4 vCPUs (Intel Xeon), summing to 6.6 min.", "r²SCAN search for the lowest filling of the orbitals with electric field gradients on a coarser k-mesh as a check (8 atoms, 1,600 k-points, spin-polarised): 2.3 min on 4 vCPUs (Intel Xeon).", "r²SCAN single point (8 atoms, 800 k-points, spin-polarised): 1.7 min on 4 vCPUs (AMD EPYC).", "Together these used 1.8 vCPU-hours."]}}